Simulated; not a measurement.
{"formula": "MoP", "space_group": "P-6m2", "property": "dilute substitutional solute", "of": {"solute": "V"}, "method": {"name": "r²SCAN supercell, relaxed in a fixed cell and corrected for its strain", "program": "dft", "known_error": "In pure non-magnetic metals, plain r²SCAN missed 22 measured heats of solution by 0.13 eV on average and up to 0.5, 32 changes of volume by 0.6 Å³ and up to 3.8, with transition metals' the worst, and 18 bindings with a vacancy by 0.07 eV and up to 0.2, and all three heats at saturation were 0.3 to 0.7 eV too high; no compound was checked."}, "notes": ["One atom of V took the place of one of Mo or P in a supercell of 54 atoms that repeats every 9.5 Å, and the atoms were relaxed in the fixed cell. Each of two unlike sites was calculated.", "No site between the atoms was calculated. Each relaxation kept its starting symmetry, so a lower form with less would have been missed. Zero-point motion and the entropy of vibrations are left out."], "values": {"replaces": "Mo", "heat_of_solution_from_its_element_eV": -1.5, "chemical_potential_of_the_replaced_atom_for_that_heat_from_its_element_eV": -1.16, "heat_of_solution_at_saturation_eV": 0.09, "change_of_volume_Å3_per_solute_atom": -2.1}, "structure": {"cell": {"a": 3.235, "c": 3.182}, "sites": [["Mo", "1a", 0, 0, 0], ["P", "1d", "1/3", "2/3", 0.5]], "relaxed_in": "r²SCAN", "starting_structure": "a measured one from the Crystallography Open Database"}, "ground_state": {"method": "r²SCAN", "program": "dft", "energy_above_hull_meV_per_atom": 0, "magnetic_order": "none"}, "notes_on_the_results": {"notes": ["Its heat of solution on Mo is −1.50 eV, counted from bcc V (space group Im-3m), so dissolving it gives off heat. That is for the growth of the host that favours the solute most, with a chemical potential, counted from the element at 0 K, of −1.16 eV for Mo, in equilibrium with solid MoP₂ from the Materials Project. It would be 2.28 eV on P, in the growth that favours each. So those differences aren't site preferences. In a growth in which the host is poorest in Mo, the V prefers the site of Mo to that of P by 4.94 eV. In a growth in which the host is poorest in P, the V prefers the site of Mo to that of P by 2.62 eV. At saturation the heat on Mo is 0.09 eV, with chemical potentials, counted from the elements at 0 K, of −1.59 eV for V and −1.16 eV for Mo, in equilibrium with solid VMoP₂ from our own calculations. That heat depends on how stable solid VMoP₂ really is, for which only a predicted structure was used. The higher that is, the less dissolves.", "Relaxing moves the nearest atoms: 6 P by 0.04 Å inwards on average. By the cell's stress and the host's bulk modulus, each atom of V would shrink the crystal by 2.1 Å³, or 14% of a mean atom's volume. The V has next to no moment."]}, "run_times": {"this_property": ["Choice of a supercell: 3 s on 16 vCPUs (AMD EPYC).", "r²SCAN single point, 3 runs (2 atoms, 18×18×18 k-mesh): 6 to 9 s each on 4 vCPUs (AMD EPYC), summing to 21 s.", "r²SCAN single point, 4 runs (54 atoms): from 38 s (3×3×3 k-mesh, spin-polarised) to 75 s (6×6×6 k-mesh) on 16 vCPUs (AMD EPYC), summing to 3.7 min.", "r²SCAN relaxation in a fixed cell, 8 runs (54 atoms, 3×3×3 k-mesh): from 20 s (4 steps) to 83 s (spin-polarised, 5 steps) on 16 vCPUs (AMD EPYC), summing to 6.7 min.", "Together these used 2.8 vCPU-hours.", "Its runs, timed or not, include those on the perfect crystal, but not any shared ones behind its elements' energies and its competing phases."]}}